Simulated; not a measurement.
{"property": "adsorption energy", "adsorbate": "HiPr-fmd", "adsorbate_name": "N,N'-diisopropylformamidine", "adsorbate_formula": "C7H16N2", "surface": "bare Cu(111)", "series": ["Adsorption of HiPr-fmd on the metals, nitrides and oxides that meet in selective deposition, changing the surface"], "definition": "The energy of the slab with one adsorbate, less those of the relaxed clean slab and the free adsorbate, so that a negative one means binding. It has no zero-point, thermal or spin–orbit term.", "method": "Plane-wave PAW DFT, with a dipole correction and Gaussian smearing of 0.2 eV, extrapolated to none. r²SCAN+rVV10 relaxed the slabs at a cutoff of 570 eV with a shifted 2×2 mesh, and their energies are single points with a shifted 3×3 mesh. rev-vdW-DF2 and vdW-DF2 each relaxed the lowest structure and its references again, with no search of its own (so a looser form may be lower in it) and with the slab scaled to its own lattice, at 510 eV (570 for vdW-DF2). The free adsorbate is in a box, at Γ with 0.01 eV of smearing, relaxed from a conformer that the learned potential OrbMol chose. The DFT code's cutoffs are the middle of a smooth edge, and its single points have its search for lower electronic states. The slab's runs have no spin.", "slab": "The slab was cut from the bulk crystal, with 4 atomic layers. The lowest 2 are held at the bulk's places. Its pattern was then repeated in a wider cell. Its cell has 108 Cu, and one adsorbate on one side, which is 0.67 per nm².", "search": "The learned potential PET-MAD with D3 and another learned potential proposed poses from 240 starts and 48 further moves. DFT took a few steps in 10 trials, and went on to relax 4. The search was for the whole molecule, and didn't look for its reactions, whose products may lie much lower. Starts were put in contact, so a barrier may lie between the gas and a structure here.", "known_errors": "Against 16 measured energies of NH₃ and small organic molecules on Cu, Ag, Au and Pt, r²SCAN+rVV10 failed our check. It missed them by 0.22 eV on average (31% of their mean), always binding too strongly, and changes between like cases by 0.22 eV (42%). The other methods' errors in the energies were 11% in rev-vdW-DF2, 34% in vdW-DF2 and 55% in RPBE (4 cases). Against the RPA on its own structures, on Cu, Ru, Mo and TiN, r²SCAN+rVV10 bound molecules more strongly by 0.42 eV on average (44%, in 38 cases), and atoms and radicals by 0.45 eV (12%, in 17). rev-vdW-DF2 did so by 21% and 13%. In 70 random cases, two searches that were at least as thorough as this one differed by over 0.05 eV in five (by up to 1.2 eV, or about 50%), and in a sixth only one of them found a minimum with the molecule whole. So a lower structure is missed in a few per cent or more. In 25 cases, 1.3 to 2 times the area moved the energy by 0.02 eV on average (1%), and 0.19 at most. On ten metallic faces two more held layers moved CO's and O's energies by 0.06 eV on average (2%), and by 0.13 at most.", "adsorption_energy_eV": {"r²SCAN+rVV10": -1.56, "rev-vdW-DF2": -1.28, "vdW-DF2": -0.92}, "agreement": "The 3 functionals agree on the sign. They span 0.64 eV, or 41% of r²SCAN+rVV10's value.", "log10_of_the_desorption_rate_per_s": {"about": "Only an estimate, which takes the binding energy for the barrier. Its prefactor of 1e16 per second is assumed, and could be off by two or three powers of ten. Each 0.1 eV of error in the energy is about another, and r²SCAN+rVV10 mostly binds too strongly, so the true rate is probably higher, and may lie outside the range. A reaction may come first.", "150 °C": {"r²SCAN+rVV10": -3, "range_over_the_functionals": [-3, 5]}, "300 °C": {"r²SCAN+rVV10": 2, "range_over_the_functionals": [2, 8]}}, "in_r²SCAN+rVV10": {"geometry": {"about": "A bond here is a distance within 0.4 Å of the sum of two covalent radii, or 0.3 Å with H.", "binding": "1 of its N is bonded to 1 Cu of the surface.", "bonds_to_the_surface": {"adsorbate N (which had bonds to 2 C) to surface Cu": {"ang": [2.01], "bond_index_ICOBI": [0.23]}}, "height_of_its_lowest_N_over_the_outermost_Cu_ang": 2.25, "its_most_changed_bonds_free_and_adsorbed_ang": {"C–N": [[1.451, 1.485], [1.362, 1.328], [1.272, 1.299], [1.458, 1.46]], "N–H": [[1.006, 1.025]]}, "angles_free_and_adsorbed_deg": {"at its bonded N": [[117.3], [114.5]]}, "largest_move_in_the_slab_but_for_H_ang": {"Cu": 0.25}, "shortest_distance_to_its_periodic_images_ang": 5.02}, "parts_of_the_energy_eV": {"straining_the_slab": 0.15, "straining_the_adsorbate": 0.32, "between_its_periodic_images_without_the_slab": 0.0, "joining_the_two_in_those_shapes": -2.03}, "rVV10's_term_within_the_whole_eV": -0.65, "bader_charges_e": {"net_on_the_adsorbate's_atoms": 0.04, "at_its_closest_bonds_before_and_after": {"adsorbate N (which had bonds to 2 C)": [-1.27, -1.24], "surface Cu": [-0.03, 0.21]}}, "dipole_of_the_free_adsorbate_debye": 2.17, "work_function_clean_and_covered_eV": [4.94, 3.79], "d_band_centre_of_the_clean_site_from_the_fermi_level_eV": {"Cu": -2.6}, "other_relaxed_structures": [{"binding": "1 of its N is bonded to 1 Cu of the surface.", "closest_bonds": ["adsorbate N (which had bonds to 2 C) to surface Cu, 2.01 Å"], "energy_from_the_same_zero_eV": -1.46}], "structure": {"about": "In Å, from the slab's nearest atom, with z along the outward normal.", "cell_ang": [[13.081, 0.0, 0.0], [-6.541, 11.329, 0.0], [0.0, 0.0, 30.0]], "adsorbate": ["C -2.26 0.46 3.36", "C -1.14 1.10 2.56", "C -0.41 2.21 3.30", "N -0.20 0.09 2.00", "C 0.44 -0.61 2.89", "N 1.26 -1.63 2.66", "C 2.06 -2.30 3.67", "C 1.90 -3.81 3.53", "C 3.52 -1.87 3.56", "H -1.89 0.02 4.30", "H -3.01 1.21 3.61", "H -2.74 -0.33 2.78", "H -1.61 1.57 1.68", "H 0.37 2.64 2.66", "H -1.11 3.00 3.56", "H 0.05 1.85 4.22", "H 0.31 -0.38 3.95", "H 1.39 -1.92 1.69", "H 1.66 -1.98 4.64", "H 2.27 -4.13 2.55", "H 0.86 -4.11 3.61", "H 2.48 -4.33 4.29", "H 4.12 -2.35 4.34", "H 3.93 -2.17 2.59", "H 3.63 -0.79 3.65"], "nearest_atoms_of_the_slab": ["Cu 0.00 0.00 0.00", "Cu -2.22 1.30 -0.29", "Cu 2.20 -1.25 -0.30", "Cu 0.00 -2.53 -0.28", "Cu 0.01 2.57 -0.28", "Cu 2.18 -3.76 -0.26", "Cu 4.36 -2.50 -0.25", "Cu -2.19 3.81 -0.26", "Cu -2.21 -1.25 -0.26", "Cu -4.38 0.02 -0.25", "Cu 2.19 1.30 -0.25", "Cu -4.38 2.55 -0.25", "Cu 2.17 -6.27 -0.25", "Cu 4.35 -5.01 -0.25", "Cu 2.18 3.81 -0.25", "Cu 4.36 0.03 -0.25", "Cu -0.01 -5.02 -0.25", "Cu -0.01 5.07 -0.25"]}}, "as_the_other_functionals_relaxed_it": {"rev-vdW-DF2": {"lattice_longer_by_percent": 1.3, "bond_from_its_N_to_Cu_ang": 2.03}, "vdW-DF2": {"lattice_longer_by_percent": 5.4, "bond_from_its_N_to_Cu_ang": 2.12}}, "orbital_levels_from_the_vacuum_eV": {"about": "An empty level within 1.2 eV of the vacuum is left out.", "r²SCAN+rVV10": {"free_adsorbate": {"highest_filled": -5.3}}}, "runs_below": "They are those on the slab with its adsorbate, and any that ran out of memory. The references' had like inputs, and are left out with their warnings. The first steps were stopped after six on purpose, which the DFT code can call a failure.", "run_times": ["relaxations with a learned potential, and not DFT (133 atoms): 43 s on one shared H100.", "search for poses with the learned potential PET-MAD-S 1.6.0 and D3 (133 atoms): 2,798 s on 16 vCPUs (AMD EPYC).", "r²SCAN+rVV10 first steps from several poses in the DFT code, 3 runs (133 atoms): 1,545 to 3,332 s each on 8 vCPUs (AMD EPYC).", "r²SCAN+rVV10 relaxation, 4 runs (133 atoms): 376 to 3,853 s each on 8 vCPUs (AMD EPYC).", "r²SCAN+rVV10 single point, 2 runs (133 atoms): 415 to 1,027 s each on 16 vCPUs (AMD EPYC).", "rev-vdW-DF2 relaxation (133 atoms): 509 s on 8 vCPUs (AMD EPYC).", "rev-vdW-DF2 single point (133 atoms): 175 s on 16 vCPUs (AMD EPYC).", "run in the DFT code that needed more memory: 186 s on 8 vCPUs (AMD EPYC).", "vdW-DF2 relaxation (133 atoms): 800 s on 16 vCPUs (AMD EPYC).", "vdW-DF2 single point (133 atoms): 123 s on 32 vCPUs (AMD EPYC)."]}